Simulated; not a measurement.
{"formula": "Nb2W3Mo3", "space_group": "Immm", "property": "orbital make-up of the electronic states", "method": {"name": "r²SCAN, with Löwdin's projections of the states", "program": "our DFT code", "known_error": "In our tests on 61 crystals, our DFT code and VASP agreed within 0.05 eV on a centre and 1 point on a share nine times in ten, but another choice of orbitals often changes a share by 10 to 60% of itself, and typically moves a centre by 0.1 eV, or by 0.3 for an early metal's d and 0.7 for a metal's p."}, "notes": ["Our DFT code projects the states on free atoms' orbitals, made orthogonal by Löwdin's method, and our own script averages over energy, so counts and shares are approximate.", "A shell's centre is the mean energy of the middle 80% of its filled states, over all its element's atoms, and its marks are the means around their 10% and 90% points. Its count includes its share of the bonds, so a formally empty shell has one too.", "Energies are from the Fermi level, and states are counted down to −17 eV. A shell may have gaps between its marks, so its centre is a mean and needn't be a level. Weight in a distant band can pull a mark far out, and the centre too.", "Densities of states are of both spins, and are converged to about 5%, except beside narrow peaks and in dips. Those at the Fermi level are averaged over about 0.1 eV, so beside a steep edge they take in its tail.", "The rest of the states lies in shells that aren't named, such as most elements' outer s, or in no orbital, as between the atoms. Most metals' empty p shells aren't projected on, so their neighbours' counts and shares take in part of that weight.", "These states are calculated without spin–orbit coupling, which would split W 5d."], "values": {"filled_shells": {"Nb 4d": {"electrons_per_atom": 4.2, "centre_eV": -2.41, "lower_mark_eV": -4.4, "upper_mark_eV": -0.8}, "W 5d": {"electrons_per_atom": 4.9, "centre_eV": -2.65, "lower_mark_eV": -4.5, "upper_mark_eV": -0.9}, "Mo 4d": {"electrons_per_atom": 5.2, "centre_eV": -2.62, "lower_mark_eV": -4.6, "upper_mark_eV": -0.9}}, "states_at_the_fermi_level_per_eV_per_atom": 0.42, "mean_states_per_eV_per_atom_in_ranges_from_the_fermi_level": {"−1.5 to 0 eV": 0.96, "−0.3 to 0 eV": 0.45, "0 to 0.3 eV": 0.43, "0 to 1.5 eV": 0.61}, "shares_at_the_fermi_level_percent": {"Mo 4d": 32, "W 5d": 31, "Nb 4d": 19, "the rest": 19}, "states_at_the_fermi_level_per_eV_per_atom_of_its_element": {"Nb 4d": 0.31, "W 5d": 0.34, "Mo 4d": 0.35}}, "structure": {"cell": {"a": 4.513, "b": 4.503, "c": 12.806}, "sites": [["Nb", "4i", 0, 0, 0.2497], ["W", "2a", 0, 0, 0], ["W", "4j", 0.5, 0, 0.3784], ["Mo", "2c", 0.5, 0.5, 0], ["Mo", "4j", 0.5, 0, 0.123]], "relaxed_in": "r²SCAN", "starting_structure": "a calculated one from the Alexandria database"}, "ground_state": {"method": "r²SCAN", "program": "our DFT code", "energy_above_hull_meV_per_atom": 28, "magnetic_order": "none"}, "notes_on_the_results": {"notes": ["Within 1.5 eV of the Fermi level the density of states, per eV and atom and averaged over about 0.1 eV, is highest (1.82) at −1.35 eV. Within 1.5 eV of the Fermi level it is lowest (0.42) at the Fermi level."]}, "run_times": {"this_property": ["Our DFT code, r²SCAN single point with density of states (8 atoms, 9×9×9 k-mesh, 16×16×16 k-mesh for the density of states): 30 s on 16 vCPUs (AMD EPYC)."]}}